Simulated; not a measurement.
{"formula": "TiNi", "space_group": "P-3", "property": "Bader charges", "method": {"name": "r²SCAN, with Bader's analysis of the density", "program": "our DFT code", "known_error": "In our tests on over 100 crystals, our DFT code's and VASP's mean charges of an element differed by 0.01 e in the median, and by about 0.3 e at most, in perchlorates, where our DFT code's match a calculation with all the electrons."}, "notes": ["Sites are numbered by element in the order of the structure's list, and are given only where an element's atoms differ by 0.05 e or more.", "A Bader charge is not an oxidation state: in a salt it's usually smaller, and in an alloy it also counts how the atoms share the space.", "Our own script averages the atoms' charges, and gives any maximum of the density on a bond between two like atoms of a non-metal or metalloid to those atoms.", "Electrons between the atoms, as in an electride, count as an atom's unless the density has a maximum there.", "The remaining notes are on the crystal's structure and ground state.", "A real form can lie above another if it is made at high pressure or temperature. DFT can also misrank two forms, as r²SCAN puts rutile above anatase, and hcp Co above bcc."], "caution": "The crystal's structure or ground state is in some doubt; see the notes after the results.", "values": {"mean_charges_e": {"Ti": 1.29, "Ni": -1.29}, "charges_of_unlike_sites_e": {"Ti1": 1.37, "Ti2": 1.27, "Ti3": 1.28, "Ni1": -1.39, "Ni2": -1.44, "Ni3": -1.23}, "mean_basin_volumes_Å3": {"Ti": 10.2, "Ni": 16.4}}, "structure": {"cell": {"a": 7.222, "c": 5.313}, "sites": [["Ti", "1a", 0, 0, 0], ["Ti", "2d", "1/3", "2/3", 0.0513], ["Ti", "6g", 0.0145, 0.3464, 0.3489], ["Ni", "1b", 0, 0, 0.5], ["Ni", "2d", "1/3", "2/3", 0.5994], ["Ni", "6g", 0.0299, 0.3399, 0.8638]], "relaxed_in": "r²SCAN", "starting_structure": "a measured one from the Crystallography Open Database"}, "ground_state": {"method": "r²SCAN", "program": "our DFT code", "energy_above_hull_meV_per_atom": 34, "magnetic_order": "antiferromagnetic", "kind_of_order_is_decided_in_this_method": false}, "notes_on_the_results": {"notes": ["The remaining notes are on the crystal's structure and ground state.", "The crystal lies 34 meV per atom above another structure of this formula, one from the Materials Project in space group P2_1/m.", "The magnetic order is undecided, since the lowest states are too close to rank with confidence. DFT often gives a metal weak moments that the real one lacks, so this one's may not be real."]}, "run_times": {"this_property": ["Our DFT code, r²SCAN single point with Bader charges (36 atoms, 192 k-points, spin-polarised): 2.4 min on 16 vCPUs (AMD EPYC)."]}}